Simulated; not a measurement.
{"formula": "Y5PtGa2", "space_group": "I4/mcm", "property": "relaxed structure and formation energy", "method": {"name": "r²SCAN", "program": "dft", "known_error": "On alloys and other crystals with few anions or none in our tests, it missed measured formation enthalpies by 0.05 eV per atom and volumes by 1.5% on average. Its competing phases and elements may have used any of our builds. Put on one zero, their energies agreed within 0.13 meV per atom in nine of ten, but about one magnetic run in fifty ended in another state."}, "notes": ["A learned potential took the relaxation's first steps, and DFT finished it. No distortion of lower symmetry was looked for, except any that an order of spins or orbitals brings, so the crystal may be unstable against one.", "The values with spin–orbit coupling rest on a further run, with no atom moved. All the others leave it out.", "The hull is built from a list of measured and predicted phases of these elements, in the same method. Most of those were relaxed by a learned potential and then loosely by DFT, which in a few left the potential's cell as it was.", "In our tests the cohesive energies of 22 transition metals missed by 0.4 eV per atom on average, and a compound carries its elements' errors in proportion.", "The states at the Fermi level are averaged over about 0.1 eV.", "A label such as Y1 counts that element's sites, in the structure's order.", "The formation energy is relative to hcp Y (ferromagnetic in r²SCAN, unlike the real metal; the moments lower that metal by about 40 meV per Y atom), fcc Pt and α-Ga.", "Our list of phases has no other structure of this formula, so none was compared."], "values": {"formation_energy_eV_per_atom": -0.722, "energy_above_hull_meV_per_atom": 61, "cohesive_energy_eV_per_atom": 4.72, "band_gap_eV": 0.0, "states_at_fermi_level_per_eV_per_atom": 0.77, "unenhanced_sommerfeld_coefficient_mJ_per_K2_per_mol_of_atoms": 1.81, "density_g_per_cm3": 6.43, "volume_Å3_per_atom": 25.14, "magnetic_order": "none", "formation_energy_with_spin_orbit_eV_per_atom": -0.72, "band_gap_with_spin_orbit_eV": 0.0, "states_at_fermi_level_with_spin_orbit_per_eV_per_atom": 0.77, "dimensions_of_bonding": 3, "is_polar": false, "nearest_neighbours_Å": {"Ga–Ga": 2.52, "Y–Ga": 2.95, "Y–Pt": 3.12}, "neighbours": {"Y1": "4 Ga at 2.95 Å, 8 Y at 3.50 Å and 2 Pt at 3.66 Å", "Y2": "3 Ga (1 at 3.06 and 2 at 3.10 Å), 2 Pt at 3.12 Å and 10 Y at 3.38 to 3.94 Å", "Pt": "10 Y (8 at 3.12 and 2 at 3.66 Å)", "Ga": "1 Ga at 2.52 Å and 8 Y (2 at 2.95, 2 at 3.06 and 4 at 3.10 Å)"}, "lowest_mixture_of_other_formulas": [{"formula": "Y3Ga2", "space_group": "I4/mcm", "share_of_atoms": 0.625, "formation_energy_eV_per_atom": -0.653, "structure_is_from": "the Materials Project"}, {"formula": "Y2Pt", "space_group": "Pnma", "share_of_atoms": 0.375, "formation_energy_eV_per_atom": -0.998, "structure_is_from": "the Materials Project"}], "energy_above_that_mixture_meV_per_atom": 61}, "structure": {"cell": {"a": 7.41, "c": 14.65}, "sites": [["Y", "4c", 0, 0, 0], ["Y", "16l", 0.1738, 0.6738, 0.1483], ["Pt", "4a", 0, 0, 0.25], ["Ga", "8h", 0.38, 0.88, 0]], "relaxed_in": "r²SCAN", "before_relaxation": {"source": "a calculated one from the Alexandria database", "space_group": "I4/mcm", "cell": {"a": 7.411, "c": 14.742}, "sites": [["Y", "4c", 0, 0, 0], ["Y", "16l", 0.1729, 0.6729, 0.1491], ["Pt", "4a", 0, 0, 0.25], ["Ga", "8h", 0.3789, 0.8789, 0]]}}, "notes_on_the_results": {"notes": ["No lower state came from starting with parallel or opposed spins."]}, "run_times": {"relaxation_and_ground_state": ["The learned potential PET-MAD, first guess at the structure, which DFT may not use (16 atoms): 17 s on 4 vCPUs (Intel Xeon).", "r²SCAN single point, 8 runs (16 atoms): from 16 s (75 k-points, light settings) to 84 s (32 k-points, spin-polarised) on 4 vCPUs (Intel Xeon), summing to 6.6 min.", "r²SCAN single point, 3 runs (16 atoms, 75 k-points, spin-polarised, light settings): 14 to 24 s each on 16 vCPUs (Intel Xeon), summing to 57 s.", "r²SCAN relaxation (16 atoms, 5×5×5 k-mesh, 5 steps): 11 s on 16 vCPUs (Intel Xeon).", "r²SCAN single point with band energies (16 atoms, 147 k-points, bands at 70 k-points): 12 s on 16 vCPUs (AMD EPYC).", "r²SCAN single point with density of states (16 atoms, 75 k-points, 600-point k-mesh for the density of states): 13 s on 16 vCPUs (Intel Xeon).", "r²SCAN+SOC single point with density of states (16 atoms, 75 k-points, 600-point k-mesh for the density of states): 50 s on 16 vCPUs (Intel Xeon).", "Together these used 66 vCPU-minutes."]}}